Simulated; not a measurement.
{"formula": "CaF2", "space_group": "P6_3/mmc", "property": "infrared spectrum", "method": {"name": "r²SCAN, from the harmonic vibrations at Γ and the Born charges", "program": "dft", "known_error": "In our tests of r²SCAN on 200 measured infrared and Raman lines of 41 crystals, half of the frequencies were within 1.6% and nine in ten within 7%, soft ones worst, but no intensity was compared with a measurement."}, "notes": ["By symmetry, the optical modes are 2E2g, seen in Raman spectra alone; 2A2u + 2E1u, seen in infrared spectra alone; and 2B1g + B2u + E2u, seen in neither.", "Only a few kinds of bond are examined in naming a mode's motion, so it may also stretch others.", "The lines are at their harmonic, transverse frequencies, and a negative one is imaginary. Stability away from Γ wasn't calculated. Intensities are areas, averaged over directions and for a mole of the formula as it's written. A relative one has the largest as 100, and is null where symmetry forbids the line. Brackets give the direction of the field that is absorbed. Only the main shares of the kinetic energy are given.", "The remaining notes are on the crystal's structure and ground state.", "The gap of a halide in r²SCAN is typically 25 to 35% too narrow, by our tests."], "caution": "Some of these results are doubtful; see the notes after them.", "values": {"infrared_active_lines": 4, "strongest_line_cm-1": null, "as_calculated_for_the_unstable_structure": {"strongest_line_cm-1": 174, "its_intensity_km_per_mol": 474, "total_intensity_km_per_mol": 902, "highest_polar_longitudinal_frequency_cm-1": 542, "lines": [{"frequency_cm-1": -127, "symmetry": "A2u (∥ c)", "relative_intensity": 47, "raman_active": false, "kinetic_energy": "F 53%, Ca 47%"}, {"frequency_cm-1": 85, "symmetry": "B1g", "relative_intensity": null, "raman_active": false, "kinetic_energy": "F 61%, Ca 39%"}, {"frequency_cm-1": 150, "symmetry": "E2g", "relative_intensity": null, "raman_active": true, "kinetic_energy": "Ca 84%, F 16%"}, {"frequency_cm-1": 174, "symmetry": "E1u (⊥ c)", "relative_intensity": 100, "raman_active": false, "kinetic_energy": "F 65%, Ca 35%", "motion": "stretches Ca–F"}, {"frequency_cm-1": 186, "symmetry": "E2u", "relative_intensity": null, "raman_active": false, "kinetic_energy": "F 100%", "motion": "stretches Ca–F"}, {"frequency_cm-1": 242, "symmetry": "A2u (∥ c)", "relative_intensity": 2, "raman_active": false, "kinetic_energy": "F 98%"}, {"frequency_cm-1": 298, "symmetry": "B1g", "relative_intensity": null, "raman_active": false, "kinetic_energy": "Ca 61%, F 39%"}, {"frequency_cm-1": 338, "symmetry": "B2u", "relative_intensity": null, "raman_active": false, "kinetic_energy": "F 100%"}, {"frequency_cm-1": 405, "symmetry": "E2g", "relative_intensity": null, "raman_active": true, "kinetic_energy": "F 84%, Ca 16%", "motion": "stretches Ca–F"}, {"frequency_cm-1": 426, "symmetry": "E1u (⊥ c)", "relative_intensity": 41, "raman_active": false, "kinetic_energy": "F 87%"}]}}, "structure": {"cell": {"a": 3.861, "c": 5.579}, "sites": [["Ca", "2c", "1/3", "2/3", 0.25], ["F", "2a", 0, 0, 0], ["F", "2d", "1/3", "2/3", 0.75]], "relaxed_in": "r²SCAN", "starting_structure": "a calculated one from the Materials Cloud three-dimensional crystals database, as copied in the data set Massive Atomic Diversity"}, "ground_state": {"method": "r²SCAN", "program": "dft", "energy_above_hull_meV_per_atom": 191, "magnetic_order": "none"}, "notes_on_the_results": {"notes": ["No line or strength counts as a value, since the structure is unstable.", "The Born charges, as means over directions and each element's atoms, are 2.44 for Ca and −1.22 for F.", "An imaginary frequency means that in r²SCAN the crystal would distort along that vibration. Moving the atoms along the vibration at 127i cm⁻¹ would lower the space group to P6_3mc.", "The remaining notes are on the crystal's structure and ground state.", "The crystal lies 191 meV per atom above another structure of this formula, a measured one (COD 2300449) in space group Fm-3m."]}, "run_times": {"this_property": ["r²SCAN DFPT Γ-point phonons, permittivity and Born charges with their ground state (6 atoms, 144 k-points, further k-points of its own for the field's response): 19 s on 4 vCPUs (AMD EPYC)."]}}